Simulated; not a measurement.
{"formula": "FePd", "space_group": "P4/mmm", "property": "magnetocrystalline anisotropy and orbital moments", "method": {"name": "r²SCAN with spin–orbit coupling, in the projected form, by second variation, summed by tetrahedra", "program": "dft", "known_error": "On 20 ferromagnetic metals in our tests, given their measured structures and orders, it had the measured easy direction for 16 and the anisotropy constant within a factor of two for 10, but another order can reverse its sign. r²SCAN has no unique form for spins that can tilt. On 60 random magnets with small cells, in the DFT code but with smearing, older PAW data and coarser k-meshes, the spin–orbit part in its multicollinear form, which we trust less, differed from the projected form's by a median of 21%, and had the other sign for 6. In the projected form, second variation came within 10% of self-consistent runs for 56 of the 58 of those that had both."}, "notes": ["The anisotropy field is 2K/M, the magnetic hardness is √(K/μ₀M²), and the bound on the energy product is for a coercivity as large as that field.", "The anisotropy is for 0 K, and includes the dipolar energy. We haven't tested the orbital moments against measurements.", "The remaining notes are on the crystal's structure and ground state.", "r²SCAN puts the magnetic metals Cr, Fe and Co too low in energy beside many of their compounds, so one that has been made can seem unstable, most of all where that element is among its competing phases.", "r²SCAN can give a metal moments that are too large, or that the real one lacks, and can choose the wrong order."], "structure": {"cell": {"a": 2.706, "c": 3.738}, "sites": [["Fe", "1a", 0, 0, 0], ["Pd", "1d", 0.5, 0.5, 0.5]], "relaxed_in": "r²SCAN", "starting_structure": "a calculated one from the Materials Project"}, "values": {"anisotropy_constant_MJ_per_m3": 0.91, "anisotropy_energy_meV_per_magnetic_atom": 0.16, "easy_axis": "c", "direction_is_clear_of_the_k_point_error": true, "anisotropy_field_T": 1.5, "magnetic_hardness_parameter": 0.72, "bound_on_the_energy_product_kJ_per_m3": 445, "spin_magnetisation_T": 1.49, "orbital_moments_μB": {"spins along c": {"Fe": 0.064, "Pd": 0.032}, "spins along a": {"Fe": 0.056, "Pd": 0.034}}}, "measured": ["The measured direction of the moments is along c (quoted by Perzanowski et al., arXiv:1202.1419, 2012).", "The measured magnetocrystalline anisotropy constant is 1.8 MJ/m³ (quoted by Goo, thesis, 2007).", "A measured direction is that of the real order, which may not be the calculated one, and can change with temperature.", "Measured on FePd (L1_0, P4/mmm): saturation magnetisation 1.37 T (298 K).", "Measured on FePd (L1_0, P4/mmm): saturation magnetisation 1.38 T.", "Measured on FePd (L1_0, P4/mmm): saturation magnetisation 1.382 T (298 K)."], "ground_state": {"method": "r²SCAN", "program": "dft", "energy_above_hull_meV_per_atom": 3, "magnetic_order": "ferromagnetic"}, "notes_on_the_results": {"notes": ["Spin–orbit coupling is added to the collinear state by second variation. In r²SCAN the spin moments within atomic spheres are Fe 3.28, Pd 0.38 μB. The magnetic atoms are taken to be those of Fe.", "The easy axis is c. Spins at right angles to it, along a, cost 0.156 meV per magnetic atom more, so K = 0.91 MJ/m³, to within about 0.05 from the k-points and how they are summed.", "In meV per magnetic atom, the energy along a less that along c is made of +0.199 from spin–orbit coupling in second variation with smearing, +0.003 from removing the smearing and −0.045 from the dipolar fields between the atoms (without a sample's shape). Half the change in each element's spin–orbit energy is Fe +0.091, Pd +0.099. That splits what two elements cause together equally between them, and would add up to the first part if second order were exact.", "Orbital moments are means over a site's atoms, projected on orthogonalised (Löwdin) atomic orbitals, in second variation, and positive where parallel to the atom's spin.", "The dipolar part is summed over the spin density of the run without spin–orbit coupling. It leaves out each atom's field on itself, taking an atom to be all the points that lie nearest to it. With touching spheres as the atoms, it would be −0.044 meV per magnetic atom, in place of −0.045.", "In its projected form, r²SCAN sees the spin density only along the direction that is being tested, so a tilt of the spins away from that direction has no exchange field.", "The finest k-mesh has 37,044 points. The directions' energies are summed on it by tetrahedra, which have no smearing but converge more slowly with the k-mesh. The density, the spin and orbital moments and the elements' shares have a Gaussian smearing of 0.1 eV. The PAW data and the cutoff, of 561 eV, are the defaults of the DFT code."]}, "run_times": {"this_property": ["r²SCAN single point (2 atoms, 1,372 k-points, spin-polarised): 9 s on 4 vCPUs (Intel Xeon).", "NumPy and SciPy, dipolar sum over the spin density: 1 s on 4 vCPUs (Intel Xeon).", "r²SCAN single point with force-theorem magnetic anisotropy, continued from the converged state, 2 runs (2 atoms, 1,372 k-points, spin-polarised): 55 s (10,976-point k-mesh for the non-self-consistent bands) and 89 s (37,044-point k-mesh for the non-self-consistent bands) on 4 vCPUs (Intel Xeon).", "Together these used 10 vCPU-minutes."]}}